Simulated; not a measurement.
{"material": "amorphous Ti₆₉Ge₂₁Hf₁₀ oxide", "family": "optical oxide films and glasses", "design": {"base": "Ti", "second": "Hf", "second_percent": 10, "third": "Ge", "third_percent": 21, "fourth": null, "fourth_percent": 0}, "nominal_atomic_percent": {"Ge": 7.0, "Hf": 3.33, "O": 66.67, "Ti": 23.0}, "method": "One cell of this glass, which learned potentials quenched from the melt and DFT then relaxed. One cell's values scatter about the glass's. Springs kept the hot anions from pairing. So fast a quench leaves more disorder than a real glass has, and the composition may really crystallise or unmix. VASP then calculated the cells in r²SCAN+rVV10 at one k-point, without spin. A cell counts as relaxed if no force is over 0.15 eV/Å. A learned potential proposes how the ions follow a strain or a field, and directions in which it slides are pinned. That can leave one cell's modulus a fifth too high. The moduli are Voigt's averages, an upper bound. Neighbours are counted within 1.32 times the cation's usual distance to its three nearest anions, and their means are over the cations. The mean bond length averages each kind of bond's median. The formation energy is from the elements' crystals and molecules, whose runs had their own cutoff and k-meshes, with no correction. The electrons' responses are plain r²SCAN's. The spectrum is of independent electrons on a finer mesh, with the empty bands raised by HSE06's shift. Tauc's line is fitted where α is 30,000 to 200,000 per cm, and no gap is given where it ends well below the cells' lowest transitions. The index is at 633 nm, from ε∞ in a finite field, with that spectrum's dispersion.", "check_against_measurements": {"summary": "Against measurements on dense films and bulk glasses of oxides and oxynitrides, this method's mean error, and its root-mean-square error in a change, were: density 1% low and 5% (45 cases); Young's modulus 18% low and 21% (29 cases); index 1% high and 3% (34 cases); dielectric constant κ 3% low and 37% (76 cases); Tauc gap 13% low and 23% (31 cases, and 1 with no value). Over amorphous materials of all sorts, they were 1% high and 2% for 50 bond lengths, and 1% high and 13% for 53 coordination numbers. No formation energy or thermal conductivity was compared.", "properties": {"density": {"bar": "met", "least_change_taken_as_resolved": "12%"}, "Young's modulus": {"bar": "missed, with an error in a change of 21% (23% among films), against a bar of 11% and 64% for predicting no change", "least_change_taken_as_resolved": "26%"}, "refractive index": {"bar": "missed, with an error in a change of 4.1% among films, against a bar of 3.5% and 19% for predicting no change", "least_change_taken_as_resolved": "7%"}, "dielectric constant κ": {"bar": "missed, with an error in a change of 37% (45% among films), against a bar of 15% and 90% for predicting no change", "least_change_taken_as_resolved": "57%"}, "Tauc gap": {"bar": "missed, with an error in a change of 23%, against a bar of 9% and 39% for predicting no change", "least_change_taken_as_resolved": "26%"}, "mean bond length": {"bar": "missed, with an error in a change of 2.7% among films, against a bar of 2% and 22% for predicting no change", "least_change_taken_as_resolved": "4%"}, "mean coordination number": {"bar": "missed, with an error in a change of 13% (15% among films), against a bar of 10% and 69% for predicting no change", "least_change_taken_as_resolved": "17%"}}}, "atoms_in_the_cell": {"Ge": 7, "Hf": 3, "O": 66, "Ti": 23}, "density_g_per_cm3": 4.548, "youngs_modulus_gpa": 115.972, "mean_coordination": 5.576, "mean_bond_length_angstrom": 1.93, "formation_energy_ev_per_atom": -2.985, "static_dielectric_constant": 20.3, "refractive_index": 2.234, "tauc_gap_ev": 4.223, "bulk_modulus_gpa": 98.786, "shear_modulus_gpa": 44.456, "electronic_dielectric_constant": 4.739, "hse06_gap_between_levels_at_gamma_ev": 4.178, "failures": [], "structure_from_the_learned_potential": {"cubic_cell_side_angstrom": 10.541, "positions_angstrom": {"Ge": [[5.036, 9.736, 5.207], [4.223, 9.363, 1.051], [9.631, 9.881, 4.109], [6.169, 4.003, 8.179], [1.314, 4.2, 4.422], [9.652, 4.311, 1.879], [3.582, 6.178, 8.073]], "Hf": [[3.601, 1.878, 7.244], [4.145, 6.368, 4.239], [1.166, 6.148, 10.254]], "O": [[4.964, 0.424, 1.165], [7.378, 0.369, 9.872], [4.643, 1.037, 8.99], [5.058, 4.409, 0.787], [2.475, 2.894, 8.621], [0.646, 7.475, 6.983], [1.74, 9.446, 5.628], [1.011, 8.18, 9.696], [9.864, 4.995, 6.804], [5.622, 8.869, 8.702], [6.66, 6.252, 9.924], [7.483, 10.212, 1.852], [2.176, 0.191, 8.199], [8.276, 8.815, 3.983], [3.69, 2.542, 2.592], [5.812, 9.706, 3.531], [6.414, 1.71, 4.192], [3.288, 8.02, 7.738], [9.878, 0.004, 5.672], [7.687, 4.699, 7.921], [8.547, 4.459, 0.25], [6.36, 6.667, 6.786], [4.115, 6.205, 2.162], [5.573, 8.235, 1.097], [1.93, 5.612, 8.43], [4.359, 10.536, 6.711], [0.12, 5.07, 3.46], [3.227, 9.502, 10.162], [8.153, 3.924, 2.732], [0.314, 8.803, 3.332], [1.99, 7.18, 4.22], [8.317, 8.002, 1.312], [2.301, 4.39, 0.73], [8.676, 7.555, 7.059], [9.827, 6.466, 9.406], [2.791, 4.811, 3.692], [4.622, 4.774, 8.267], [9.544, 0.722, 3.022], [3.74, 0.159, 4.234], [1.704, 0.407, 2.928], [1.661, 7.032, 1.526], [6.103, 7.076, 3.815], [0.355, 4.109, 9.575], [10.153, 10.287, 0.54], [6.445, 3.108, 9.682], [5.333, 4.574, 3.893], [1.55, 1.176, 0.194], [10.404, 9.942, 8.347], [2.053, 1.417, 5.974], [5.677, 2.733, 7.023], [6.516, 9.336, 6.089], [3.221, 8.852, 2.325], [10.035, 5.989, 1.367], [6.959, 5.831, 1.778], [0.046, 2.227, 7.448], [3.969, 2.679, 5.304], [8.501, 6.222, 4.566], [8.31, 8.416, 9.401], [3.762, 6.618, 9.924], [1.653, 4.176, 6.099], [6.642, 2.218, 1.411], [1.141, 2.59, 3.815], [3.486, 6.137, 6.205], [0.032, 2.891, 1.381], [3.96, 8.346, 4.932], [7.24, 4.294, 5.393]], "Ti": [[6.271, 0.808, 2.585], [8.319, 6.54, 0.061], [6.91, 8.179, 7.431], [2.332, 9.339, 3.817], [1.246, 10.054, 9.693], [8.212, 5.722, 6.441], [5.14, 6.403, 0.546], [7.2, 5.393, 3.731], [10.045, 8.045, 8.295], [7.015, 8.383, 2.791], [0.634, 0.62, 6.851], [0.338, 1.081, 1.872], [5.961, 1.368, 10.195], [3.66, 4.286, 2.023], [2.828, 1.772, 4.056], [0.581, 4.035, 7.597], [1.609, 2.995, 10.211], [0.604, 6.959, 2.855], [8.427, 9.659, 0.241], [2.176, 7.764, 6.156], [4.095, 9.637, 8.419], [6.942, 4.024, 0.973], [5.809, 3.139, 5.1]]}}, "structure_relaxed_by_dft": {"cubic_cell_side_angstrom": 10.533, "positions_angstrom": {"Ge": [[5.03, 9.739, 5.199], [4.23, 9.353, 1.051], [9.624, 9.875, 4.1], [6.182, 4.008, 8.17], [1.3, 4.195, 4.425], [9.636, 4.315, 1.878], [3.579, 6.162, 8.058]], "Hf": [[3.618, 1.899, 7.245], [4.132, 6.376, 4.231], [1.17, 6.133, 10.247]], "O": [[4.972, 0.427, 1.161], [7.378, 0.369, 9.86], [4.644, 1.044, 8.979], [5.055, 4.398, 0.79], [2.467, 2.892, 8.624], [0.632, 7.472, 6.984], [1.735, 9.434, 5.628], [1.006, 8.169, 9.69], [9.867, 4.991, 6.751], [5.623, 8.864, 8.695], [6.659, 6.209, 9.921], [7.478, 10.197, 1.852], [2.177, 0.188, 8.199], [8.273, 8.797, 3.993], [3.69, 2.547, 2.597], [5.803, 9.698, 3.518], [6.404, 1.707, 4.194], [3.285, 8.014, 7.732], [9.887, 0.027, 5.656], [7.702, 4.721, 7.925], [8.553, 4.453, 0.262], [6.329, 6.679, 6.779], [4.116, 6.199, 2.156], [5.587, 8.226, 1.085], [1.917, 5.603, 8.418], [4.351, 0.011, 6.708], [0.113, 5.071, 3.449], [3.232, 9.496, 10.155], [8.142, 3.921, 2.746], [0.32, 8.798, 3.32], [1.996, 7.186, 4.21], [8.315, 7.994, 1.312], [2.294, 4.397, 0.723], [8.661, 7.541, 7.056], [9.822, 6.446, 9.385], [2.774, 4.818, 3.681], [4.609, 4.739, 8.235], [9.529, 0.725, 3.008], [3.734, 0.164, 4.226], [1.702, 0.403, 2.947], [1.675, 7.028, 1.523], [6.087, 7.072, 3.803], [0.339, 4.096, 9.562], [10.149, 10.277, 0.554], [6.457, 3.111, 9.676], [5.321, 4.569, 3.897], [1.544, 1.173, 0.201], [10.396, 9.94, 8.346], [2.064, 1.417, 5.975], [5.692, 2.723, 7.02], [6.516, 9.345, 6.079], [3.237, 8.835, 2.335], [10.036, 5.992, 1.351], [6.948, 5.824, 1.774], [0.051, 2.226, 7.461], [3.972, 2.689, 5.303], [8.485, 6.222, 4.546], [8.31, 8.398, 9.407], [3.757, 6.599, 9.91], [1.662, 4.141, 6.103], [6.637, 2.217, 1.414], [1.127, 2.584, 3.795], [3.468, 6.126, 6.192], [0.028, 2.893, 1.376], [3.952, 8.343, 4.943], [7.222, 4.313, 5.41]], "Ti": [[6.274, 0.809, 2.592], [8.321, 6.537, 0.054], [6.899, 8.184, 7.416], [2.336, 9.327, 3.816], [1.24, 10.04, 9.692], [8.219, 5.721, 6.427], [5.135, 6.398, 0.549], [7.179, 5.382, 3.721], [10.023, 8.039, 8.303], [7.012, 8.373, 2.795], [0.641, 0.619, 6.858], [0.352, 1.101, 1.886], [5.962, 1.365, 10.184], [3.654, 4.278, 2.026], [2.812, 1.772, 4.076], [0.572, 4.03, 7.594], [1.601, 2.992, 10.207], [0.605, 6.956, 2.84], [8.425, 9.659, 0.254], [2.163, 7.752, 6.158], [4.09, 9.632, 8.405], [6.931, 4.013, 0.957], [5.806, 3.136, 5.106]]}}, "run_times": ["melt and quench on the learned potential PET-MAD-S 1.6 (with VASP's single points, to correct its pressure), 6 runs (99 to 102 atoms): 3,142 to 4,383 s each on 4 vCPUs (Intel Xeon).", "r²SCAN+rVV10 relaxation in VASP, 6 runs (99 to 102 atoms): 498 to 2,288 s each on 16 vCPUs (AMD EPYC, Intel Xeon).", "r²SCAN response to a field in VASP, 4 runs (99 to 102 atoms): 1,381 to 3,530 s each on 16 vCPUs (AMD EPYC, Intel Xeon).", "r²SCAN+rVV10 force constants in VASP, 4 runs (99 to 102 atoms): 928 to 1,408 s each on 16 vCPUs (AMD EPYC, Intel Xeon).", "r²SCAN+rVV10 elastic constants in VASP, 6 runs (99 to 102 atoms): 1,984 to 3,178 s each on 16 vCPUs (AMD EPYC, Intel Xeon).", "HSE06 levels in VASP, 4 runs (99 to 102 atoms): 222 to 483 s each on 16 vCPUs (AMD EPYC, Intel Xeon).", "r²SCAN optical spectrum in VASP, 4 runs (99 to 102 atoms): 877 to 1,246 s each on 16 vCPUs (AMD EPYC)."]}